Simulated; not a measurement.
{"formula": "PbInBr3", "space_group": "P2_1/m", "property": "spin–orbit splittings at the band edges", "method": {"name": "r²SCAN with spin–orbit coupling", "program": "dft", "known_error": "In our tests on 11 semiconductors with no atom heavier than tellurium, r²SCAN's split-off energies were typically 5% under the measured ones (in Carrier and Wei, arXiv:cond-mat/0403409), while its gaps are usually too narrow, and its spin splittings have had only one test against measurement (Sakano et al., arXiv:1205.3005)."}, "notes": ["The bands, and so the gap, were made self-consistent with spin–orbit coupling, with no atom moved.", "The crystal has an inversion, which with time reversal keeps every level twofold, so no band's spins are split.", "Coordinates of k are in the reciprocal axes of the conventional cell.", "The remaining notes are on the crystal's structure and ground state.", "Without spin–orbit coupling, the gap in r²SCAN+rVV10 of a halide of Tl or Pb is typically about 10% too narrow.", "With spin–orbit coupling a gap in r²SCAN+rVV10 is usually too narrow, so it needn't be nearer the real one than the gap without."], "caution": "The crystal's structure or ground state is in some doubt; see the notes after the results.", "structure": {"cell": {"a": 8.664, "b": 4.417, "c": 9.234, "beta": 95.36}, "sites": [["Pb", "2e", 0.1619, 0.25, 0.1583], ["In", "2e", 0.6296, 0.25, 0.3017], ["Br", "2e", 0.087, 0.25, 0.8188], ["Br", "2e", 0.3021, 0.25, 0.4586], ["Br", "2e", 0.618, 0.25, 0.8892]], "relaxed_in": "r²SCAN+rVV10", "starting_structure": "a calculated one from the Alexandria database"}, "values": {"r²SCAN_gap_without_the_coupling_eV": 2.38, "r²SCAN_gap_with_the_coupling_eV": 2.04, "valence_top_at": "near k = (0.04, 0, 0.21)", "conduction_bottom_at": "near k = (0.1, 0, −0.31)", "valence_spin_splitting_meV": 0, "valence_spin_splitting_coefficient_α_eV_Å": 0, "conduction_spin_splitting_meV": 0, "conduction_spin_splitting_coefficient_α_eV_Å": 0}, "ground_state": {"method": "r²SCAN+rVV10", "program": "dft", "energy_above_hull_meV_per_atom": 47, "magnetic_order": "none"}, "notes_on_the_results": {"notes": ["Without the coupling, neither edge is a threefold level that lies clear of the other bands, so no split-off energy is given.", "The remaining notes are on the crystal's structure and ground state.", "Another structure of this formula, one built by analogy with a form of PbInCl₃, in space group Cmcm, lies 21 meV per atom below the crystal."]}, "run_times": {"this_property": ["r²SCAN single point, 2 runs (10 atoms): 6 s (32 k-points) and 14 s (108 k-points) on 4 vCPUs (Intel Xeon).", "r²SCAN single point with band energies (10 atoms, 32 k-points, bands at 85 k-points): 6 s on 16 vCPUs (Intel Xeon).", "r²SCAN single point with band energies, 2 runs (10 atoms, 32 k-points): 16 s (bands at 33 k-points) and 17 s (bands at 43 k-points) on 4 vCPUs (Intel Xeon).", "r²SCAN+SOC single point with band energies (10 atoms, 32 k-points, with a search for the band edges over many further k-points): 5 s on 16 vCPUs (AMD EPYC).", "Together these used 6.5 vCPU-minutes."]}}